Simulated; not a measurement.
{"formula": "La3CuSnS7", "space_group": "P6_3", "property": "Raman spectrum", "method": {"name": "harmonic modes at Γ, from force constants, Born charges and Raman tensors by perturbation theory in r²SCAN, with Placzek's formula for a powder's areas at 532 nm and 300 K, off resonance", "program": "The DFT code, with our own scripts for the modes, their symmetries and their areas", "known_error": "In our tests on 40 insulators, half of 110 measured Raman lines were met within 1.4%, and nine in ten within 7%; the line of largest area was the one that is measured strongest in 8 of 10 crystals (whose spectra we took from memory), and no efficiency was set against a measured one."}, "notes": ["Strongest means of largest area. Widths aren't calculated, and a narrow line may stand taller.", "Only a few kinds of bond are examined in naming a mode's motion, so it may also stretch others.", "Copper's filled 3d levels lie too high in r²SCAN, which often makes the gap far too narrow, so the electrons' response may be several times too large.", "Stability away from Γ wasn't calculated.", "The values leave out spin–orbit coupling.", "The remaining notes are on the crystal's structure and ground state.", "r²SCAN puts Cu's and Ag's filled d levels too high, so such a compound's gap is typically 0.6 to 1.1 eV too narrow, and can close."], "caution": "Some of these results are doubtful; see the notes after them.", "values": {"lines_allowed_by_symmetry": 34, "strongest_line_cm-1": 343, "strongest_line_percent_of_area": 41, "strongest_line_efficiency_1e-9_per_cm_per_sr": 2000, "total_efficiency_1e-9_per_cm_per_sr": 4900, "lines": [{"frequency_cm-1": 46, "symmetry": "A", "area_percent_of_strongest": null, "kinetic_energy_and_motion": "La 76%, S 16%"}, {"frequency_cm-1": 67, "symmetry": "A", "area_percent_of_strongest": 3, "kinetic_energy_and_motion": "Cu 67%, La 19%"}, {"frequency_cm-1": 73, "symmetry": "E2", "area_percent_of_strongest": 1, "kinetic_energy_and_motion": "Sn 52%, La 25%, S 20%"}, {"frequency_cm-1": 73, "symmetry": "E1", "area_percent_of_strongest": 1, "kinetic_energy_and_motion": "La 73%, Sn 18%"}, {"frequency_cm-1": 78, "symmetry": "E2", "area_percent_of_strongest": "<1", "kinetic_energy_and_motion": "La 84%"}, {"frequency_cm-1": 89, "symmetry": "E1", "area_percent_of_strongest": "<1", "kinetic_energy_and_motion": "Sn 39%, La 35%, S 19%"}, {"frequency_cm-1": 95, "symmetry": "E2", "area_percent_of_strongest": 1, "kinetic_energy_and_motion": "La 77%, Sn 15%"}, {"frequency_cm-1": 109, "symmetry": "E1", "area_percent_of_strongest": "<1", "kinetic_energy_and_motion": "La 62%, Cu 24%"}, {"frequency_cm-1": 109, "symmetry": "E2", "area_percent_of_strongest": "<1", "kinetic_energy_and_motion": "La 37%, Cu 34%, S 28%"}, {"frequency_cm-1": 112, "symmetry": "A", "area_percent_of_strongest": 4, "kinetic_energy_and_motion": "Sn 44%, La 30%, S 25%"}, {"frequency_cm-1": 119, "symmetry": "E2", "area_percent_of_strongest": 1, "kinetic_energy_and_motion": "La 49%, Cu 23%, S 22%"}, {"frequency_cm-1": 125, "symmetry": "E1", "area_percent_of_strongest": 11, "kinetic_energy_and_motion": "La 44%, S 33%, Cu 22%"}, {"frequency_cm-1": 151, "symmetry": "A", "area_percent_of_strongest": 3, "kinetic_energy_and_motion": "S 59%, La 27%"}, {"frequency_cm-1": 151, "symmetry": "E1", "area_percent_of_strongest": 10, "kinetic_energy_and_motion": "S 79%"}, {"frequency_cm-1": 166, "symmetry": "A", "area_percent_of_strongest": 11, "kinetic_energy_and_motion": "La 76%, S 19%"}, {"frequency_cm-1": 171, "symmetry": "E2", "area_percent_of_strongest": 2, "kinetic_energy_and_motion": "S 88%"}, {"frequency_cm-1": 177, "symmetry": "A", "area_percent_of_strongest": 1, "kinetic_energy_and_motion": "S 82%"}, {"frequency_cm-1": 183, "symmetry": "E1", "area_percent_of_strongest": 15, "kinetic_energy_and_motion": "S 93%"}, {"frequency_cm-1": 187, "symmetry": "E2", "area_percent_of_strongest": 3, "kinetic_energy_and_motion": "S 98%"}, {"frequency_cm-1": 190, "symmetry": "E1", "area_percent_of_strongest": 19, "kinetic_energy_and_motion": "S 90%"}, {"frequency_cm-1": 193, "symmetry": "E2", "area_percent_of_strongest": 3, "kinetic_energy_and_motion": "S 91%"}, {"frequency_cm-1": 213, "symmetry": "A", "area_percent_of_strongest": 5, "kinetic_energy_and_motion": "S 87%"}, {"frequency_cm-1": 224, "symmetry": "E1", "area_percent_of_strongest": 4, "kinetic_energy_and_motion": "S 86%"}, {"frequency_cm-1": 228, "symmetry": "E2", "area_percent_of_strongest": 9, "kinetic_energy_and_motion": "S 91%"}, {"frequency_cm-1": 237, "symmetry": "A", "area_percent_of_strongest": "<1", "kinetic_energy_and_motion": "S 93%"}, {"frequency_cm-1": 269, "symmetry": "E2", "area_percent_of_strongest": 1, "kinetic_energy_and_motion": "S 90%"}, {"frequency_cm-1": 284, "symmetry": "E1", "area_percent_of_strongest": "<1", "kinetic_energy_and_motion": "S 96%"}, {"frequency_cm-1": 290, "symmetry": "A", "area_percent_of_strongest": 2, "kinetic_energy_and_motion": "S 99%; stretches Cu–S"}, {"frequency_cm-1": 302, "symmetry": "E1", "area_percent_of_strongest": "<1", "kinetic_energy_and_motion": "S 73%, Cu 26%; stretches Cu–S"}, {"frequency_cm-1": 303, "symmetry": "E2", "area_percent_of_strongest": 2, "kinetic_energy_and_motion": "S 77%, Cu 21%; stretches Cu–S"}, {"frequency_cm-1": 342, "symmetry": "E1", "area_percent_of_strongest": 13, "kinetic_energy_and_motion": "S 81%, Sn 18%; stretches Sn–S"}, {"frequency_cm-1": 343, "symmetry": "A", "area_percent_of_strongest": 100, "kinetic_energy_and_motion": "S 99%; stretches Sn–S"}, {"frequency_cm-1": 353, "symmetry": "E2", "area_percent_of_strongest": 6, "kinetic_energy_and_motion": "S 79%, Sn 19%; stretches Sn–S"}, {"frequency_cm-1": 385, "symmetry": "A", "area_percent_of_strongest": 9, "kinetic_energy_and_motion": "S 81%, Sn 18%; stretches Sn–S"}], "optical_modes_by_where_symmetry_allows_them": {"Raman": "12E2", "Raman and infrared": "11A + 11E1", "neither Raman nor infrared": "12B"}, "mean_electronic_permittivity": 6.78}, "structure": {"cell": {"a": 10.334, "c": 6.137}, "sites": [["La", "6c", 0.1352, 0.3569, 0], ["Cu", "2a", 0, 0, 0.0492], ["Sn", "2b", "1/3", "2/3", 0.4246], ["S", "2b", "1/3", "2/3", 0.8091], ["S", "6c", 0.0917, 0.5743, 0.2602], ["S", "6c", 0.0962, 0.2489, 0.5345]], "relaxed_in": "r²SCAN", "starting_structure": "a calculated one from the Materials Project"}, "ground_state": {"method": "r²SCAN", "program": "dft", "energy_above_hull_meV_per_atom": 0, "magnetic_order": "none"}, "notes_on_the_results": {"notes": ["Its lines under 50 cm⁻¹ aren't counted among the strongest, in the shares or in the efficiencies. They lie close to the laser's own line, and their areas go nearly as the inverse square of an unsure frequency. As calculated, and in percent of the strongest line above 50 cm⁻¹, the area is 2 at 46 cm⁻¹.", "In the vibration at 343 cm⁻¹, with the largest move of an atom taken as 0.1 Å, the first-order changes of length include +0.07 to +0.10 Å for Sn–S (2.36 to 2.40 Å long, and changing most at 2.40) and −0.06 to +0.01 Å for La–S (2.85 to 3.42 Å long, and changing most at 3.14).", "For the three strongest lines above 50 cm⁻¹, the sites with at least 15% of the kinetic energy are: S2 (83%) and S1 (16%) in the A line at 343 cm⁻¹; S2 (46%) and S1 (43%) in the E1 line at 190 cm⁻¹; S2 (46%) and S1 (45%) in the E1 line at 183 cm⁻¹. An element's sites are numbered in the structure's order.", "With a least direct gap of only 2.12 eV in r²SCAN, the Raman strengths are rough, and in our test a gap of 1.2 eV gave ZnO the wrong strongest line. They grow fast as a gap narrows, so any error in the gap shows in them, and a laser of 2.33 eV that is near the real gap, or above it, gives other strengths, by resonance.", "Polar modes are given at their transverse frequencies, with only the Raman area that is scattered within about 15 cm⁻¹ of those. Their longitudinal and oblique waves scatter at other frequencies, up to 395 cm⁻¹, and are left out of the lines, the total and the shares."]}, "run_times": {"this_property": ["r²SCAN DFPT Γ-point phonons, permittivity and Born charges with their ground state (24 atoms, 45 k-points, further k-points of its own for the field's response): 3.3 min on 16 vCPUs (AMD EPYC).", "r²SCAN DFPT Raman tensors and χ⁽²⁾ with their ground state (24 atoms, 36 k-points, further k-points of its own for the field's response): 5.6 min on 16 vCPUs (AMD EPYC).", "Together these used 2.4 vCPU-hours."]}}